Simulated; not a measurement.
{"fragment": "HCHO", "formula": "CH2O", "covered_by": "CO*, 8 in the cell, or 7.8 a nm²", "face": "Ir(111)", "about": "Part of a network of reactions for the thermal atomic layer deposition of Ir on itself. The slab was cut from the crystal at rev-vdW-DF2's lattice (a = 3.859 Å), and is 11.1 Å thick, with its lowest 67% of atoms held. In rev-vdW-DF2's tests of this slab with Cl, CO and an adatom, a finer k-mesh than the energies' moved an energy of adsorption by up to 0.02 eV (1.0%), a wider cell (where the site was the same) by 0.05 eV (2.3%), and more held layers by 0.06 eV (2.9%), where the percentages are of those energies' mean size.", "method": "Plane-wave PAW DFT in our DFT code. rev-vdW-DF2 made the structures and vibrations, from starts that learned potentials proposed, and r²SCAN+rVV10, optB88-vdW and RPBE are single points on those structures. optB88-vdW is close kin to rev-vdW-DF2, so their agreement shows little. RPBE has no dispersion, so it binds large fragments too weakly, to the slab and to each other. A star marks what is adsorbed. Energies are electronic, with no zero-point energy unless they say so. PET-MAD ran with D3 dispersion. The slab is Ir96, with its lowest 64 atoms held, in a cell of 1.03 nm² by 27.5 Å, with a dipole correction. Its k-mesh is 2×2 shifted for structures and 3×3 shifted for energies, which are extrapolated from a Gaussian smearing of 0.2 eV. Each energy had a search for lower electronic states. rev-vdW-DF2's also tested for a magnet, and the other methods have spin only where it found one. In a bond or a structure the slab's atoms are marked (s) and the layer's (l), and z is from the slab's highest atom under the layer alone. Atoms count as bonded within 1.22 times the sum of their covalent radii plus 0.1 Å, and hollows of different stacking aren't told apart. Wavenumbers are with the slab held still, so by the reduced mass the stretch of a bond to one of its atoms is too low, by up to about half where that atom is much the lighter. The layer is held still too, so the stretch of a heavy atom's bond to one of its light atoms can be several times too low. The layer's copies are spectators, and whatever the equation names is added to them. Every structure has that same count, which stay whole on the slab but are arranged anew, and its energy is taken against the layer alone, as its own search arranged it, which needn't be the lowest way. What is added can squeeze the spectators into the rest of a small cell, which can cost more than on a wide face at this coverage. Only a metal atom that is added, bare or in a complex, may bond to spectators, and not if one of its ligands is their like. Any other bond to one counts as another species, and so as another step. Whether such a layer would form, or last at a process's temperature, isn't tested here.", "the_layer_alone_in_rev-vdW-DF2": {"copies_by_their_bonds": {"C to 1 Ir": 8}}, "known_errors": ["Against 9 binding energies of H, O and small molecules on Ru, Rh and Ir, derived from measurements, the mean absolute error was 0.33 eV (29% of the mean size) in rev-vdW-DF2, 0.49 (43%) in r²SCAN+rVV10, 0.33 (29%) in optB88-vdW and 0.29 (25%) in RPBE. In rev-vdW-DF2, all of them were too strong. RPBE's error is mostly that of NH₃ and two alkanes, which it binds too weakly or not at all. In rev-vdW-DF2, 7 differences between them of over 0.2 eV (0.61 on average) were 25% off, and 100% had the right sign. So rev-vdW-DF2 missed our pass mark (0.2 eV and 25%, with differences under 50% off and 85% right in sign). Trends between faces are barely tested. No measured case had a halogen, a precursor or a large ligand, or was on Mo or a compound.", "That check is of clean faces. Among spectators only two values were checked, water's binding among O on Ru and CO's barrier to burning among O on Rh (with 0.44 of a layer, against the measured 0.5), and the mean absolute error was 0.18 eV (20% of the mean size) in rev-vdW-DF2, 0.33 (37%) in r²SCAN+rVV10, 0.18 (21%) in optB88-vdW and 0.27 (30%) in RPBE. These are too few for a pass.", "A lower arrangement may exist. A fragment that is no step's reactant has seldom had such a start.", "Of 161 random states and tops on covered faces, a search twice as long from another seed found one lower by over 0.1 eV for 29 (18%), by 1.12 eV at most, and only a higher one for 25. It found one for 1 of the 2 that had none.", "In 14 random cases with no spin in the narrower cells, VASP's r²SCAN+rVV10 gave the saddles' heights over their two ends within 0.008 eV of this program's on average (1.0% of their mean size), and 0.04 eV at worst."], "search": "The learned potential PET-MAD relaxed 72 starts, and then 32 changes to the lowest. Another learned potential relaxed the lowest again. DFT relaxed 5 of the proposed structures.", "reaction": "HCHO(g) → HCHO*", "its_energy_eV": {"covered": {"rev-vdW-DF2": -0.7, "r²SCAN+rVV10": -0.96, "optB88-vdW": -0.67, "RPBE": 0.43, "range": "1.39 eV, 201% of their mean size (0.29 eV without RPBE)", "signs": "differ, but only by RPBE's"}, "clean": {"rev-vdW-DF2": -1.08, "r²SCAN+rVV10": -1.33, "optB88-vdW": -1.03, "RPBE": -0.27}}, "rise_from_the_clean_face_eV": {"rev-vdW-DF2": 0.38, "r²SCAN+rVV10": 0.37, "optB88-vdW": 0.36, "RPBE": 0.7, "range": "0.34 eV, 75% of their mean size (0.02 eV without RPBE)", "signs": "agree"}, "in_rev-vdW-DF2": {"bonded": "C to 1 Ir; O to 1 Ir", "bonded_on_the_clean_face": "C to 1 Ir; O to 2 Ir", "bonds_to_the_slab_Å": {"C1–Ir(s)": [2.15], "O4–Ir(s)": [2.01]}, "own_bonds_Å": {"C1–H2": 1.11, "C1–H3": 1.1, "C1–O4": 1.38}, "bader_charge_e": -0.42, "bader_charges_e": {"C1": 0.42, "H2": 0.04, "H3": 0.05, "O4": -0.93}, "work_function_eV": {"the_layer_alone": 6.23, "with_it": 6.17}, "wavenumbers_cm-1": "135 160 233 414 544 625 934 1125 1134 1399 2870 2938", "to_the_nearest_spectators_Å": ["O4–C(l) 2.93", "O4–C(l) 2.96", "H2–O(l) 3.15"], "structure_Å": "C1 0.00 0.00 1.85; H2 -0.33 0.95 2.31; H3 -0.41 -0.87 2.40; O4 1.38 -0.07 1.75; Ir(s) -0.81 -0.04 -0.14; Ir(s) 1.83 -0.04 -0.21; C(l) 2.90 -2.57 1.80; C(l) 2.89 2.48 1.79; O(l) -0.91 3.99 2.92"}, "doubts": ["Some of these results are doubtful; see the notes after them."], "notes_on_the_results": {"doubts": ["In rev-vdW-DF2 1 of 3 starts of HCHO* on the clean face didn't stay as they were. The lowest of those became HCO* + H*, 0.55 eV below the given state, which may be short-lived."]}, "run_times": ["a search for a fragment's layers with the learned potential PET-MAD (136 atoms): 3,047 s on 16 vCPUs (AMD EPYC).", "anneals by molecular dynamics, and relaxations with a learned potential, and not DFT (112 atoms): 83 s on one shared H100.", "relaxations with a learned potential, and not DFT, 2 runs (112 to 116 atoms): 1 to 2 s each on one shared H100.", "rev-vdW-DF2 relaxation of a slab in our DFT code, 10 runs (112 to 116 atoms): 79 to 250 s each on 16 vCPUs (AMD EPYC, Intel Xeon).", "rev-vdW-DF2 single point on a slab in our DFT code, with a search for lower electronic states, 4 runs (112 to 116 atoms): 47 to 1,032 s each on 16 vCPUs (AMD EPYC, Intel Xeon).", "a search for a fragment's poses with the learned potential PET-MAD (100 atoms): 155 s on 16 vCPUs (AMD EPYC).", "a search for a fragment's poses among spectators with the learned potential PET-MAD (116 atoms): 596 s on 16 vCPUs (AMD EPYC).", "r²SCAN+rVV10 single point on a slab in our DFT code, with a search for lower electronic states, 2 runs (112 to 116 atoms): 346 to 358 s each on 16 vCPUs (AMD EPYC).", "optB88-vdW single point on a slab in our DFT code, with a search for lower electronic states, 2 runs (112 to 116 atoms): 72 to 266 s each on 16 vCPUs (AMD EPYC, Intel Xeon).", "RPBE single point on a slab in our DFT code, with a search for lower electronic states, 2 runs (112 to 116 atoms): 49 to 232 s each on 16 vCPUs (AMD EPYC, Intel Xeon).", "rev-vdW-DF2 force constants of an adsorbate by finite differences in our DFT code (116 atoms): 1,945 s on 16 vCPUs (Intel Xeon)."]}